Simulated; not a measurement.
{"step": "Ru(PhEt)(chd)* + O* → Ru(chd)* + cyclo[C(CH2CH3)(O)CHCHCHCHCH]*", "abbreviations": {"PhEt": "ethylbenzene, C8H10", "chd": "1,3-cyclohexadiene, C6H8"}, "face": "Ru(0001)", "about": "Part of a network of reactions for the thermal atomic layer deposition of Ru on itself. The slab was cut from the crystal at rev-vdW-DF2's lattice (a = 2.711, c = 4.276 Å), and is 6.4 Å thick, with its lowest 50% of atoms held. In rev-vdW-DF2's tests of this slab with Cl, CO and an adatom, a finer k-mesh than the energies' moved an energy of adsorption by up to 0.01 eV (0.5%), a wider cell (where the site was the same) by 0.01 eV (0.6%), and more held layers by 0.07 eV (3.3%), where the percentages are of those energies' mean size.", "method": "Plane-wave PAW DFT in our DFT code. rev-vdW-DF2 made the structures and vibrations, from starts that learned potentials proposed, and r²SCAN+rVV10, optB88-vdW and RPBE are single points on those structures. optB88-vdW is close kin to rev-vdW-DF2, so their agreement shows little, and RPBE has no dispersion, so it binds large fragments too weakly. A star marks what is adsorbed. Each fragment is alone in its cell on a clean face, where a film that grows is crowded and rough. Energies are electronic, with no zero-point energy unless they say so. The slab is Ru100, with its lowest 50 atoms held, in a cell of 1.59 nm² by 27.5 Å, with a dipole correction. Its k-mesh is 2×2 shifted for structures and 3×3 shifted for energies, which are extrapolated from a Gaussian smearing of 0.2 eV. Each energy had a search for lower electronic states. rev-vdW-DF2's also tested for a magnet, and the other methods have spin only where it found one. Wavenumbers are with the slab held still, so by the reduced mass the stretch of a bond to one of its atoms is too low, by up to about half where that atom is much the lighter. Reactants and products are each at their lowest found, and apart, from runs that aren't among those timed here. For a metal complex that any cycle doses, a whole silane, H2, O2, O3 and N2O, that is only among the forms in which it lands from the gas. Atoms count as bonded within 1.22 times the sum of their covalent radii plus 0.1 Å, and hollows of different stacking aren't told apart.", "search": "The learned potential PET-MAD began 64 scans, and refined the lowest. Another learned potential climbed from 32 copies of the lowest tops. DFT tried 4 of the lowest paths, and a lower one may exist. Moves between sites and conformers are taken to be faster than the step. One calculator jumped between all these structures, which is the likely cause of any warning on its trajectory's energy.", "known_errors": ["Against 15 barriers of small molecules on Ru, Rh, Ir and NiAl, derived from measurements (three are those of functionals that match molecular beams, one of them RPBE), the mean absolute error was 0.41 eV (46% of the mean size) in rev-vdW-DF2, 0.50 (55%) in r²SCAN+rVV10, 0.35 (39%) in optB88-vdW and 0.16 (18%) in RPBE. On average rev-vdW-DF2 put the 7 from the gas 0.56 eV (77%) too low, the 5 splittings on the surface 0.29 eV (31%) too low and the 3 recombinations 0.28 eV (22%) too high. In rev-vdW-DF2, 29 differences between them of over 0.2 eV (0.87 on average) were 58% off, and 86% had the right sign. So rev-vdW-DF2 missed our pass mark (0.2 eV and 25%, with differences under 50% off and 85% right in sign). RPBE met it. Trends between faces are barely tested. No measured case had a halogen, a precursor or a large ligand, or was on Mo or a silicide.", "In all 26 whole reactions that were checked against tabulated enthalpies (of metal halides, carbonyls and RuO₄), all four methods put the way from the gaseous precursor to the film too far uphill, by a mean 1.6 to 1.9 eV a molecule (47% to 57% of the mean size). Their spread doesn't show this error, and how it's shared among the steps is unknown.", "A random 162 steps were searched again on PET-MAD alone, about three times as hard and from another seed. In rev-vdW-DF2 its top was over 0.1 eV lower (about 14% of a typical barrier) in 24, and that much higher in 11. Only 10 of the lower ones were converged saddles that lead to the products, and those were at most 0.5 eV lower.", "As a test of the program alone, VASP made r²SCAN+rVV10 single points on the same structures for 1099 steps of smaller fragments without spin. Its barriers differed from our DFT code's by a mean 0.004 eV (0.6% of their mean size), and by at most 0.03."], "outcome": "On the lowest proposed path DFT couldn't converge this step's saddle, so the barrier is only an estimate, which may be too high or too low. The top is no stationary point: DFT relaxed it with its reacting coordinates held where PET-MAD's path was highest, and with springs on any other bond within the adsorbate that was about to part. Its distances from the slab were held too, as a first relaxation slid away from that point or was otherwise unsound. ", "reaction_energy_eV": {"rev-vdW-DF2": -1.08, "r²SCAN+rVV10": -1.09, "optB88-vdW": -1.11, "RPBE": -0.88, "range": "0.23 eV, 22% of their mean size (0.03 eV without RPBE)", "signs": "agree"}, "in_rev-vdW-DF2": {"apart": {"Ru(PhEt)(chd)*": "C to 1 Ru (×4)", "O*": "O to 3 Ru", "Ru(chd)*": "Ru to 3 Ru", "cyclo[C(CH2CH3)(O)CHCHCHCHCH]*": "O to 1 Ru; C to 1 Ru (×5)"}, "at_the_top": {"bonds_to_the_slab_Å": {"C14–Ru(s)": [2.29], "C16–Ru(s)": [2.32, 2.44], "C18–Ru(s)": [2.3], "O34–Ru(s)": [1.98, 2.0, 2.01]}, "own_bonds_Å": {"C2–C6": 1.52, "C6–C9": 1.5, "C9–C10": 1.4, "C10–C12": 1.4, "Ru1–C14": 2.35, "C12–C14": 1.41, "Ru1–H15": 1.99, "C14–H15": 1.15, "C14–C16": 1.46, "C16–H17": 1.15, "C9–C18": 1.43, "C16–C18": 1.45, "Ru1–C20": 2.09, "Ru1–C22": 2.1, "C20–C22": 1.43, "Ru1–C24": 2.08, "C22–C24": 1.45, "C24–C26": 1.51, "C26–C29": 1.54, "Ru1–C32": 2.08, "C20–C32": 1.45, "C29–C32": 1.52}, "bader_charge_e": -0.95, "bader_charges_e": {"Ru1": 0.43, "C2": 0.03, "C6": 0.04, "C9": 0.02, "C10": -0.01, "C12": -0.03, "C14": -0.24, "C16": -0.19, "C18": -0.11, "C20": -0.11, "C22": -0.11, "C24": -0.08, "C26": 0.02, "C29": 0.05, "C32": -0.07, "O34": -0.89}, "work_function_eV": {"clean": 5.29, "with_it": 4.18}, "d_band_centre_of_the_bonded_atoms_when_clean_eV": -1.46, "largest_move_of_a_slab_atom_Å": 0.12, "wavenumbers_cm-1": "42i 5i 18 43 48 58 75 78 90 112 120 132 150 218 231 236 265 297 379 389 401 411 424 427 431 445 478 498 518 566 567 599 607 718 729 768 777 785 786 813 821 837 848 870 895 905 925 944 954 976 982 985 994 1035 1041 1051 1057 1070 1080 1106 1136 1138 1148 1200 1231 1241 1245 1276 1295 1296 1313 1348 1351 1363 1365 1374 1387 1389 1392 1424 1446 1456 1476 1492 2364 2395 2669 2800 2885 2898 2906 2906 2933 2946 3005 3008 3019 3037 3055 3078 3078 3110"}}, "notes": ["Ru(PhEt)(chd)* is taken as it lands from the gas, with no full bond from its Ru to the slab. A form with one may be much lower, and may be the one in which it lands on another face.", "Whatever has over nine atoms other than H is in a wider cell than the rest. Each energy is taken against its own cell's clean slab."], "run_times": ["a search for a fragment's poses with the learned potential PET-MAD (133 atoms): 677 s on 16 vCPUs (AMD EPYC).", "a search for a step's saddles with the learned potential PET-MAD (134 atoms): 7,939 s on 16 vCPUs (AMD EPYC).", "rev-vdW-DF2 search for a saddle and its ends in our DFT code, with the learned potential PET-MAD choosing the steps (134 atoms): 16,870 s on 16 vCPUs (AMD EPYC).", "rev-vdW-DF2 relaxation of a slab in our DFT code (100 atoms): 82 s on 16 vCPUs (AMD EPYC).", "rev-vdW-DF2 single point on a slab in our DFT code, with a search for lower electronic states, 3 runs (100 to 134 atoms): 43 to 1,635 s each on 16 vCPUs (AMD EPYC).", "r²SCAN+rVV10 single point on a slab in our DFT code, with a search for lower electronic states, 2 runs (100 to 134 atoms): 330 to 747 s each on 16 vCPUs (AMD EPYC).", "optB88-vdW single point on a slab in our DFT code, with a search for lower electronic states, 2 runs (100 to 134 atoms): 94 to 255 s each on 16 vCPUs (AMD EPYC).", "RPBE single point on a slab in our DFT code, with a search for lower electronic states, 2 runs (100 to 134 atoms): 73 to 197 s each on 16 vCPUs (AMD EPYC).", "searches for saddles and their ends with a learned potential, and not DFT (134 atoms): 17 s on one shared H100.", "rev-vdW-DF2 relaxation of a held top in our DFT code, with the learned potential PET-MAD choosing the steps (134 atoms): 427 s on 16 vCPUs (AMD EPYC).", "rev-vdW-DF2 force constants of an adsorbate by finite differences in our DFT code, 6 runs (134 atoms): 1,431 to 2,701 s each on 16 vCPUs (AMD EPYC, Intel Xeon)."]}